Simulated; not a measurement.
{"formula": "Co2Ni9Ir", "space_group": "P4/mmm", "property": "magnetocrystalline anisotropy and orbital moments", "method": {"name": "r²SCAN with spin–orbit coupling, in the projected form, by second variation, summed by tetrahedra, without the spins' canting", "program": "dft", "known_error": "On 20 ferromagnetic metals in our tests, given their measured structures and orders, it had the measured easy direction for 16 and the anisotropy constant within a factor of two for 10, but another order can reverse its sign. r²SCAN has no unique form for spins that can tilt. On 60 random magnets with small cells, in the DFT code but with smearing, older PAW data and coarser k-meshes, the spin–orbit part in its multicollinear form, which we trust less, differed from the projected form's by a median of 21%, and had the other sign for 6."}, "notes": ["With so heavy an element, second variation can be a third off a self-consistent result.", "The anisotropy is for 0 K, and includes the dipolar energy. We haven't tested the orbital moments against measurements.", "An element's sites are numbered as they come in the structure.", "The remaining notes are on the crystal's structure and ground state.", "r²SCAN puts the magnetic metals Cr, Fe and Co too low in energy beside many of their compounds, so one that has been made can seem unstable, most of all where that element is among its competing phases.", "The magnetic orders were compared without spin–orbit coupling, which is strong on Ir, and can change which is lowest.", "r²SCAN can give a metal moments that are too large, or that the real one lacks, and can choose the wrong order."], "structure": {"cell": {"a": 3.564, "c": 10.375}, "sites": [["Co", "2g", 0, 0, 0.3386], ["Ni", "1c", 0.5, 0.5, 0], ["Ni", "2e", 0, 0.5, 0.5], ["Ni", "2h", 0.5, 0.5, 0.337], ["Ni", "4i", 0, 0.5, 0.1752], ["Ir", "1a", 0, 0, 0]], "relaxed_in": "r²SCAN", "starting_structure": "a calculated one from the Alexandria database"}, "values": {"anisotropy_constant_MJ_per_m3": -2.09, "anisotropy_energy_meV_per_magnetic_atom": -0.16, "easy_plane_at_right_angles_to": "c", "direction_is_clear_of_the_k_point_error": true, "field_that_turns_it_out_of_the_plane_T": 5.2, "spin_magnetisation_T": 1.02, "orbital_moments_μB": {"spins along c": {"Co": 0.076, "Ni1": 0.047, "Ni2": 0.051, "Ni3": 0.037, "Ni4": 0.054, "Ir": 0.151}, "spins along a": {"Co": 0.08, "Ni1": 0.052, "Ni2": 0.051, "Ni3": 0.052, "Ni4": 0.045, "Ir": 0.175}}}, "ground_state": {"method": "r²SCAN", "program": "dft", "energy_above_hull_meV_per_atom": 33, "magnetic_order": "ferromagnetic"}, "notes_on_the_results": {"notes": ["Spin–orbit coupling is added to the collinear state by second variation. In r²SCAN the spin moments within atomic spheres are Co 2.04, Ni1 0.78, Ni2 0.85, Ni3 0.76, Ni4 0.87, Ir 0.73 μB. The magnetic atoms are taken to be those of Co, Ni1, Ni2, Ni3 and Ni4.", "The spins lie in the plane at right angles to c. Along c they cost 0.156 meV per magnetic atom more, so K = −2.09 MJ/m³, to within about 0.39 from the k-points and how they are summed.", "In meV per magnetic atom, the energy along a less that along c is made of −0.097 from spin–orbit coupling in second variation with smearing, −0.059 from removing the smearing and −0.001 from the dipolar fields between the atoms (without a sample's shape). Half the change in each element's spin–orbit energy is Co +0.004, Ni −0.078, Ir +0.035. That splits what two elements cause together equally between them, and would add up to the first part if second order were exact. Here the shares add up to −0.039, which is far from it, so they are at best a rough guide to which element causes the anisotropy.", "Orbital moments are means over a site's atoms, projected on orthogonalised (Löwdin) atomic orbitals, in second variation, and positive where parallel to the atom's spin.", "As a magnet it has no easy axis, and so no magnetic hardness.", "The dipolar part is summed over the spin density of the run without spin–orbit coupling. It leaves out each atom's field on itself, taking an atom to be all the points that lie nearest to it.", "In its projected form, r²SCAN sees the spin density only along the direction that is being tested, so a tilt of the spins away from that direction has no exchange field. Symmetry lets the spins cant when they lie along some of these directions. The projected form leaves out the energy of that canting, which can exceed the whole anisotropy, and reverse its sign.", "By the DFT code's own check, second variation's spin–orbit part may be off even in sign, through terms of higher order in the coupling or too coarse a k-mesh.", "The finest k-mesh has 7,776 points. The directions' energies are summed on it by tetrahedra, which have no smearing but converge more slowly with the k-mesh. The density, the spin and orbital moments and the elements' shares have a Gaussian smearing of 0.1 eV. The PAW data and the cutoff, of 627 eV, are the defaults of the DFT code."]}, "run_times": {"this_property": ["r²SCAN single point (12 atoms, 288 k-points, spin-polarised): 93 s on 4 vCPUs (Intel Xeon).", "NumPy and SciPy, dipolar sum over the spin density: 14 s on 4 vCPUs (Intel Xeon).", "r²SCAN single point with force-theorem magnetic anisotropy, continued from the converged state, 2 runs (12 atoms, 288 k-points, spin-polarised): 11 min (2,304-point k-mesh for the non-self-consistent bands) and 24 min (7,776-point k-mesh for the non-self-consistent bands) on 4 vCPUs (Intel Xeon).", "Together these used 2.5 vCPU-hours."]}}